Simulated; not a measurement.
{"molecule": "Ru(NH2)2", "what": "How diamidoruthenium ionises, takes up an electron and breaks into ions, in the gas", "formula": "H4N2Ru", "ligands": {"NH2": "amido"}, "about": "Each species is calculated as one molecule in vacuum, in its lowest form found. Molecules are chosen to fill series, and some have never been made.", "series": ["The ions of M(NH2)2, in the gas", "The ions of Ru(NH2)X, in the gas", "The ions of RuX2, in the gas", "The ions of Ru(MeCp)₂₋ₙ(NH2)ₙ, in the gas", "The ions of RuF₂₋ₙ(NH2)ₙ, in the gas", "The ions of RuCl₂₋ₙ(NH2)ₙ, in the gas", "The ions of Ru(NH2)ₙ, in the gas", "Ions by the loss of NH2 from M(NH2)2, in the gas", "Ions by the loss of NH2 from Ru(NH2)X, in the gas", "Ions by the loss of X from Ru(NH2)X, in the gas", "Ions by the loss of X from RuX2, in the gas", "Ions by the loss of NH2 from Ru(NH2)ₙ, in the gas"], "method": {"program": "PySCF 2.15.1, with density fitting. Our own code converges most of its orbitals, by direct minimisation, moves the atoms, and does some of its sums in a faster order.", "structures": "Relaxed in ωB97X-D3(BJ) and def2-TZVP (def2-SVP on C and H past 12 atoms), with core potentials beyond Kr, and with diffuse s and p functions for an anion. Differences of its forces gave the harmonic vibrations. Hirshfeld's charges and spins rest on spherical, spin-restricted Hartree–Fock atoms in their ground configurations, with fractional fillings.", "search": "A neutral's shapes, conformers and spins were searched with the learned potential OrbMol-v2, and then with DFT. Each ion was relaxed in its likely spins, first in def2-SVP, from the neutral's structure, from forms that the potential proposed and, with up to 8 atoms, from stretched and bent ones. It's the lowest form that any start reached, even if its bonds changed. Other isomers weren't searched for, and may lie lower.", "energies": "Differences of single points on those structures, with all electrons and scalar relativity (X2C), in x2c-TZVPPall with diffuse s, p and d functions (on H, x2c-TZVPall with a diffuse s). Each electronic state is the lowest found in ωB97X-D3(BJ), and the other methods start from it. Open shells are unrestricted, and so is a singlet where that was found to lower it. The main method is ωB97M-V, whose VV10 term is added after convergence, and B2GP-PLYP is a double hybrid. Each species has the spin that is lowest in ωB97M-V, unless all three other functionals put another lower. PBE0, and r²SCAN more so, tend to spread a hole or an extra electron too widely, which makes such ions too stable. An anion counts only if it holds its electron, in ωB97M-V and at its own structure, since the energy of one that doesn't depends on the basis.", "CCSD(T)": "On BHandHLYP's determinant of the same state, in x2c-QZVPPall with diffuse s to f functions (on H, x2c-TZVPPall with diffuse s and p). The empty orbitals are cut to the natural ones with fillings over about 10⁻⁴, and MP2 adds the rest. The valence is correlated, with the outer core of groups 1 to 12 and the filled d shell of groups 13 and 14. It isn't extrapolated to a complete basis.", "shared_terms": "Every method's value includes the same spin–orbit shift, from two-component X2C with Boettger's screening, in a split-valence basis, with 30% exact and 70% non-collinear Slater exchange, whose spin part is scaled where a transition metal's spin would otherwise change. In tests that scaling itself lowered a state by up to 0.14 eV (2% of an ionisation energy), and which states had it isn't recorded. The shift can also miss much of a degenerate level's lowering, which matters most in small radicals of heavy metals. Adiabatic values and thresholds are for 0 K, with the same unscaled zero-point energies. Vertical ones have none. An affinity is positive where the anion lies below the neutral.", "neutrals_whose_search_was_refined_in_PBE0-D3(BJ)_in_dft": ["NH2"]}, "checks_against_measurements": ["On 24 measured vertical ionisation energies of transition metals' compounds (d⁰ and d¹⁰ halides and oxides, metallocenes and two carbonyls), ωB97M-V is off by a mean of 0.22 eV (2.3%), which passes the limit of 5% that was set beforehand, as do its trends. It had no case like this one, so this counts as unchecked.", "On 23 measured adiabatic ionisation energies of transition metals' compounds (small oxides, carbonyls, Cp compounds and three monofluorides), ωB97M-V is off by a mean of 0.22 eV (2.9%), which passes the limit of 5% that was set beforehand, as do its trends. It had no case like this one, so this counts as unchecked.", "On 36 measured adiabatic electron affinities of transition metals' compounds (mostly oxides and carbonyls, with only two halides), ωB97M-V is off by a mean of 0.20 eV (9.8%), which passes the limit of 12% that was set beforehand, as do its trends. It had no case like this one, so this counts as unchecked.", "On 14 measured vertical detachment energies (two thirds of them of metal halides' closed-shell anions), ωB97M-V is off by a mean of 0.13 eV (2.7%), but that is too few to judge. It gave no value for 1 more. Its mean signed error is -2.0%, and its largest is 0.22 eV. Its differences between related molecules are 17% off, and 5 of the 5 that are clearly not zero have the right sign. The other methods' mean errors are PBE0-D3(BJ) 11.1% on 14, r²SCAN-D4 15.0% on 14, B2GP-PLYP-D3(BJ) 5.4% on 14, CCSD(T) 1.2% on 14.", "On 16 measured thresholds of dissociative ionisation (of halomethanes, three hydrides and three carbonyls), ωB97M-V is off by a mean of 0.25 eV (2.1%), which passes the limit of 3% that was set beforehand, as do its trends. It had no case like this one, so this counts as unchecked.", "Vertical affinities and the other thresholds have no check of their own."], "check_of_the_search": "120 of these molecules, of up to 25 atoms, were drawn at random and calculated again from other starts, with twice the search. Of 63 main-group ones, 59 kept their ionisation energies and adiabatic affinity within 0.05 eV (about 0.5% of an ionisation energy), and in 1 a value changed by over 0.2 eV or only one search found the ion. Of 57 with a transition metal, 54 kept their ionisation energies and adiabatic affinity within 0.05 eV (about 0.5% of an ionisation energy), and in none a value changed by over 0.2 eV or only one search found the ion.", "check_in_a_second_code": "Psi4 1.11 repeated ωB97M-V's single points for 56 small molecules drawn at random, from its own first guess and with no search for the electronic state. Of 99 adiabatic ionisation energies and affinities, 88 agree within 0.02 eV (about 0.2% of an ionisation energy, or 1% of an affinity), and 9 differ by over 0.1 eV. In 8 of those Psi4's total energies are the higher, as they would be if it stopped in a higher state. The median difference is 0.3 meV. ", "doubts": ["Some of these results are doubtful; see the notes after them."], "ionisation": {"vertical_ionisation_energy": {"eV": {"ωB97M-V": 7.48, "PBE0-D3(BJ)": 7.5, "r²SCAN-D4": 7.44, "B2GP-PLYP-D3(BJ)": 7.43, "CCSD(T)": 7.39}, "agreement": "They agree on its sign, and span 0.11 eV (1% of ωB97M-V's).", "of_which_eV": {"spin–orbit": -0.03}}, "adiabatic_ionisation_energy": {"eV": {"ωB97M-V": 7.32, "PBE0-D3(BJ)": 7.28, "r²SCAN-D4": 7.25, "B2GP-PLYP-D3(BJ)": 7.19, "CCSD(T)": 7.23}, "agreement": "They agree on its sign, and span 0.13 eV (2% of ωB97M-V's).", "of_which_eV": {"zero-point": 0.03, "spin–orbit": 0.0}}, "the_ion's_relaxation_from_the_neutral's_structure_in_ωB97M-V_eV": -0.23, "the_orbital_that_is_emptied_in_ωB97M-V": {"percent_on": {"Ru 4d": 45, "Ru 5s": 32, "N 2p": 19}, "rms_radius_Å": 1.6, "without_that_electron_it_is_a": "doublet"}}, "attachment": {"vertical_electron_affinity": {"eV": {"ωB97M-V": 0.64, "PBE0-D3(BJ)": 0.53, "r²SCAN-D4": 0.58, "B2GP-PLYP-D3(BJ)": 0.59, "CCSD(T)": 0.78}, "agreement": "They agree on its sign, and span 0.25 eV (39% of ωB97M-V's).", "of_which_eV": {"spin–orbit": 0.0}}, "adiabatic_electron_affinity": {"eV": {"ωB97M-V": 1.19, "PBE0-D3(BJ)": 1.01, "r²SCAN-D4": 1.02, "B2GP-PLYP-D3(BJ)": 1.17, "CCSD(T)": 1.31}, "agreement": "They agree on its sign, and span 0.30 eV (25% of ωB97M-V's).", "of_which_eV": {"zero-point": 0.15, "spin–orbit": 0.01}}, "anion's_vertical_detachment_energy": {"eV": {"ωB97M-V": 1.21, "PBE0-D3(BJ)": 1.0, "r²SCAN-D4": 1.05, "B2GP-PLYP-D3(BJ)": 1.24, "CCSD(T)": 1.29}, "agreement": "They agree on its sign, and span 0.29 eV (24% of ωB97M-V's).", "of_which_eV": {"spin–orbit": 0.0}}, "the_ion's_relaxation_from_the_neutral's_structure_in_ωB97M-V_eV": -0.39, "the_extra_electron's_orbital_in_the_relaxed_anion_in_ωB97M-V": {"percent_on": {"Ru 5s": 53, "Ru 4d": 43}, "rms_radius_Å": 1.9, "without_that_electron_it_is_a": "quintet"}}, "breaking": {"a_threshold_is": "The least energy that an electron has to bring, for two parts at rest in their lowest forms. An ion can appear later than that, since no barrier or rate of breaking is calculated, and attachment happens only at the molecule's resonances, which aren't calculated either. A negative threshold means that the step gives out energy. To break a bond into neutrals or an ion pair, an electron usually has to excite the molecule first, which can take several eV more than the energy given. Only the breaks that are listed were calculated, and another, such as one within a ligand or the loss of H2 or HX, may need less.", "breaks": [{"parts": [{"species": "Ru(NH2)", "name": "amidoruthenium", "spins": {"Ru(NH2)": "quartet", "Ru(NH2)⁺": "quintet", "Ru(NH2)⁻": "triplet"}, "in_ωB97M-V_eV": {"adiabatic ionisation energy": 7.3, "adiabatic electron affinity": 0.73}}, {"species": "NH2", "name": "amino radical", "spins": {"NH2": "doublet", "NH2⁺": "triplet", "NH2⁻": "singlet"}, "in_ωB97M-V_eV": {"adiabatic ionisation energy": 11.11, "adiabatic electron affinity": 0.67}}], "thresholds": [{"bond dissociation energy at 0 K": "Ru(NH2)2 → Ru(NH2) + NH2", "eV": {"ωB97M-V": 3.09, "PBE0-D3(BJ)": 3.11, "r²SCAN-D4": 3.2, "B2GP-PLYP-D3(BJ)": 3.17, "CCSD(T)": 3.23}, "agreement": "They agree on its sign, and span 0.14 eV (5% of ωB97M-V's).", "of_which_eV": {"zero-point": -0.24, "spin–orbit": -0.02}}, {"dissociative ionisation": "e⁻ + Ru(NH2)2 → Ru(NH2)⁺ + NH2 + 2 e⁻", "eV": {"ωB97M-V": 10.39, "PBE0-D3(BJ)": 10.36, "r²SCAN-D4": 10.46, "B2GP-PLYP-D3(BJ)": 10.42, "CCSD(T)": 10.5}, "agreement": "They agree on its sign, and span 0.14 eV (1% of ωB97M-V's).", "of_which_eV": {"zero-point": -0.23, "spin–orbit": 0.01}, "dissociation_energy_of_Ru(NH2)2⁺_into_these_in_ωB97M-V_eV": 3.07}, {"dissociative ionisation": "e⁻ + Ru(NH2)2 → Ru(NH2) + NH2⁺ + 2 e⁻", "eV": {"ωB97M-V": 14.19, "PBE0-D3(BJ)": 14.2, "r²SCAN-D4": 14.29, "B2GP-PLYP-D3(BJ)": 14.25, "CCSD(T)": 14.35}, "agreement": "They agree on its sign, and span 0.16 eV (1% of ωB97M-V's).", "of_which_eV": {"zero-point": -0.3, "spin–orbit": -0.02}, "dissociation_energy_of_Ru(NH2)2⁺_into_these_in_ωB97M-V_eV": 6.88}, {"dissociative attachment": "e⁻ + Ru(NH2)2 → Ru(NH2)⁻ + NH2", "eV": {"ωB97M-V": 2.35, "PBE0-D3(BJ)": 2.4, "r²SCAN-D4": 2.37, "B2GP-PLYP-D3(BJ)": 2.48, "CCSD(T)": 2.32}, "agreement": "They agree on its sign, and span 0.16 eV (7% of ωB97M-V's).", "of_which_eV": {"zero-point": -0.25, "spin–orbit": -0.12}, "dissociation_energy_of_Ru(NH2)2⁻_into_these_in_ωB97M-V_eV": 3.54}, {"dissociative attachment": "e⁻ + Ru(NH2)2 → Ru(NH2) + NH2⁻", "eV": {"ωB97M-V": 2.42, "PBE0-D3(BJ)": 2.57, "r²SCAN-D4": 2.67, "B2GP-PLYP-D3(BJ)": 2.53, "CCSD(T)": 2.51}, "agreement": "They agree on its sign, and span 0.25 eV (10% of ωB97M-V's).", "of_which_eV": {"zero-point": -0.25, "spin–orbit": -0.02}, "dissociation_energy_of_Ru(NH2)2⁻_into_these_in_ωB97M-V_eV": 3.6}, {"ion pair": "e⁻ + Ru(NH2)2 → Ru(NH2)⁺ + NH2⁻ + e⁻", "eV": {"ωB97M-V": 9.72, "PBE0-D3(BJ)": 9.82, "r²SCAN-D4": 9.93, "B2GP-PLYP-D3(BJ)": 9.78, "CCSD(T)": 9.78}, "agreement": "They agree on its sign, and span 0.21 eV (2% of ωB97M-V's).", "of_which_eV": {"zero-point": -0.24, "spin–orbit": 0.01}}]}], "notes": ["In ωB97M-V the lowest dissociative ionisation here is e⁻ + Ru(NH2)2 → Ru(NH2)⁺ + NH2 + 2 e⁻, at 10.39 eV. It's the lowest in the other methods too.", "In ωB97M-V the lowest dissociative attachment here is e⁻ + Ru(NH2)2 → Ru(NH2)⁻ + NH2, at 2.35 eV. It's the lowest in the other methods too."]}, "structures": [{"species": "Ru(NH2)2", "spin": "triplet", "⟨S²⟩_in_ωB97M-V": 2.0, "spins_relaxed": ["singlet", "triplet", "quintet"], "electronic_energies_of_other_low_spins_over_this_one_eV": {"quintet": {"ωB97M-V": 0.14, "PBE0-D3(BJ)": 0.09, "r²SCAN-D4": 0.13, "B2GP-PLYP-D3(BJ)": 0.16}, "singlet": {"ωB97M-V": 0.22, "PBE0-D3(BJ)": 0.26, "r²SCAN-D4": 0.28, "B2GP-PLYP-D3(BJ)": 0.26, "note": "This is a mixture of spins (⟨S²⟩ is 0.94 in ωB97M-V), so the pure singlet's gap may differ much. It's probably about twice as large."}}, "starts_relaxed": {"by the learned potential": 102, "by DFT": 15}, "in_ωB97X-D3(BJ)": {"parts": [{"part": "Ru", "count": 1, "Hirshfeld_charge_e": 0.33, "Hirshfeld_spin": 1.85}, {"part": "NH2", "count": 2, "distances_Å": {"Ru–N": 1.876}, "Hirshfeld_charge_e": -0.17, "Hirshfeld_spin": 0.07}], "angles_degrees": {"N–Ru–N": [130]}, "zero_point_energy_eV": 1.396, "harmonic_wavenumbers_cm⁻¹": "148 300 474 597 636 689 711 750 761 1595 1596 3524 3527 3607 3610", "atoms_Å": "Ru 0.000 0.000 0.000; N -0.896 1.460 0.765; H -1.113 2.299 0.240; H -0.826 1.686 1.750; N 1.814 -0.223 -0.422; H 2.517 -0.406 0.285; H 2.248 0.226 -1.220"}}, {"species": "Ru(NH2)2⁺", "spin": "doublet", "⟨S²⟩_in_ωB97M-V": 0.75, "spins_relaxed": ["doublet", "quartet", "sextet"], "electronic_energies_of_other_low_spins_over_this_one_eV": {"quartet": {"ωB97M-V": 0.23, "PBE0-D3(BJ)": 0.13, "r²SCAN-D4": 0.1, "B2GP-PLYP-D3(BJ)": 0.25}}, "starts_relaxed": {"by the learned potential": 66, "by DFT": 16}, "in_ωB97X-D3(BJ)": {"parts": [{"part": "Ru", "count": 1, "Hirshfeld_charge_e": 0.81, "Hirshfeld_spin": 0.96}, {"part": "NH2", "count": 2, "distances_Å": {"Ru–N": 1.808}, "Hirshfeld_charge_e": 0.1, "Hirshfeld_spin": 0.02}], "angles_degrees": {"N–Ru–N": [114]}, "zero_point_energy_eV": 1.431, "harmonic_wavenumbers_cm⁻¹": "192 212 630 662 775 794 796 816 834 1596 1604 3485 3495 3593 3595", "atoms_Å": "Ru 0.000 0.000 0.000; N -0.973 1.326 0.752; H -1.496 2.008 0.209; H -0.878 1.600 1.727; N 1.654 0.500 -0.533; H 2.451 0.548 0.098; H 1.837 0.965 -1.419"}}, {"species": "Ru(NH2)2⁻", "spin": "quartet", "⟨S²⟩_in_ωB97M-V": 3.78, "spins_relaxed": ["doublet", "quartet", "sextet"], "electronic_energies_of_other_low_spins_over_this_one_eV": {"doublet": {"ωB97M-V": 0.27, "PBE0-D3(BJ)": 0.26, "r²SCAN-D4": 0.24, "B2GP-PLYP-D3(BJ)": 0.23}}, "starts_relaxed": {"by the learned potential": 48, "by DFT": 11}, "in_ωB97X-D3(BJ)": {"parts": [{"part": "Ru", "count": 1, "Hirshfeld_charge_e": -0.15, "Hirshfeld_spin": 2.69}, {"part": "NH2", "count": 2, "distances_Å": {"Ru–N": 2.009}, "Hirshfeld_charge_e": -0.42, "Hirshfeld_spin": 0.16}], "angles_degrees": {"N–Ru–N": [180]}, "zero_point_energy_eV": 1.246, "harmonic_wavenumbers_cm⁻¹": "130i 120i 121 121 265 492 493 532 558 1533 1534 3572 3572 3655 3656", "atoms_Å": "Ru 0.000 0.000 0.000; N -1.594 0.997 0.707; H -2.030 0.843 1.604; H -2.137 1.674 0.190; N 1.594 -0.997 -0.707; H 1.564 -1.877 -1.200; H 2.556 -0.705 -0.613"}}], "notes_on_the_results": {"doubts": ["The quintet of Ru(NH2)2 lies too close to its triplet to be sure of its spin.", "Ru(NH2)2⁻ keeps 2 imaginary modes, of up to 130i cm⁻¹, which pushing the atoms that way didn't remove.", "The methods disagree on the spin of Ru(NH2)⁻: the quintet is lower in B2GP-PLYP-D3(BJ), by up to 0.04 eV. The relaxed Ru(NH2)⁻ is taken as the triplet in every method.", "In ωB97M-V, Ru(NH2)⁻ is a mixture of spins (⟨S²⟩ is 2.43, against 2.00 for a pure triplet), and no energy is corrected for that.", "In the reference determinant of B2GP-PLYP-D3(BJ), Ru(NH2)2⁻ at the neutral's structure is a mixture of spins (⟨S²⟩ is 1.09, against 0.75 for a pure doublet), which makes B2GP-PLYP-D3(BJ) less sure."]}, "run_times": ["search over shapes, conformers and spins, with the learned potential OrbMol-v2, 2 runs (4 to 7 atoms): 19 to 44 s each on 4 vCPUs (AMD EPYC, Intel Xeon).", "ωB97X-D3(BJ) relaxations of a neutral species, with its vibrations, and its single points in four functionals and with spin–orbit coupling, and its ions at that structure, its Hartree–Fock orbitals and its dipole in small fields, in PySCF, 3 runs (3 to 7 atoms): 36 to 1,122 s each on 4 vCPUs (AMD EPYC).", "CCSD(T) in a quadruple-zeta basis, in PySCF, 9 runs (4 to 7 atoms): 108 to 694 s each on 8 vCPUs (AMD EPYC, Intel Xeon).", "search over the ions' shapes, conformers and spins, with the learned potential OrbMol-v2, 3 runs (3 to 7 atoms): 16 to 50 s each on 4 vCPUs (AMD EPYC).", "ωB97X-D3(BJ) relaxations of a cation, with its vibrations, and its single points in four functionals and with spin–orbit coupling, in PySCF, 3 runs (3 to 7 atoms): 22 to 789 s each on 4 vCPUs (AMD EPYC, Intel Xeon).", "ωB97X-D3(BJ) relaxations of an anion, with its vibrations, and its single points in four functionals and with spin–orbit coupling, in PySCF, 3 runs (3 to 7 atoms): 26 to 901 s each on 4 vCPUs (AMD EPYC, Intel Xeon).", "CCSD(T) in a quadruple-zeta basis, in PySCF, 3 runs (3 atoms): 9 to 10 s each on 4 vCPUs (AMD EPYC)."]}